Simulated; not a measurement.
{"formula": "CaBi3S6", "space_group": "P2_1/m", "property": "orbital make-up of the electronic states", "method": {"name": "r²SCAN+rVV10, with Löwdin's projections of the states", "program": "our DFT code", "known_error": "In our tests on 61 crystals, our DFT code and VASP agreed within 0.05 eV on a centre and 1 point on a share nine times in ten, but another choice of orbitals often changes a share by 10 to 60% of itself, and typically moves a centre by 0.1 eV, or by 0.3 for an early metal's d and 0.7 for a metal's p."}, "notes": ["Our DFT code projects the states on free atoms' orbitals, made orthogonal by Löwdin's method, and our own script averages over energy, so counts and shares are approximate.", "A shell's centre is the mean energy of the middle 80% of its filled states, over all its element's atoms, and its marks are the means around their 10% and 90% points. Its count includes its share of the bonds, so a formally empty shell has one too.", "Energies are from the Fermi level, and states are counted down to −17 eV. A shell may have gaps between its marks, so its centre is a mean and needn't be a level. Weight in a distant band can pull a mark far out, and the centre too.", "Densities of states are of both spins, and are converged to about 5%, except beside narrow peaks and in dips. Those at the Fermi level are averaged over about 0.1 eV, so beside a steep edge they take in its tail.", "The rest of the states lies in shells that aren't named, such as most elements' outer s, or in no orbital, as between the atoms. Most metals' empty p shells aren't projected on, so their neighbours' counts and shares take in part of that weight.", "The empty d shell of Ca is projected on for the shares, and not for the counts.", "The d shell of Ca is wide enough to take in part of the neighbours' states, so its weight at the Fermi level can be too high.", "These states are calculated without spin–orbit coupling, which would split Bi 6p."], "values": {"filled_shells": {"Bi 6s": {"electrons_per_atom": 1.9, "centre_eV": -10.02, "lower_mark_eV": -13.7, "upper_mark_eV": -3.1}, "Bi 6p": {"electrons_per_atom": 2.2, "centre_eV": null, "lower_mark_eV": null, "upper_mark_eV": -1.9}, "S 3p": {"electrons_per_atom": 4.8, "centre_eV": -2.13, "lower_mark_eV": -4.6, "upper_mark_eV": -0.6}}, "states_at_the_fermi_level_per_eV_per_atom": 0.33, "mean_states_per_eV_per_atom_in_ranges_from_the_fermi_level": {"−1.5 to 0 eV": 0.84, "−0.3 to 0 eV": 0.49, "0 to 0.3 eV": 0.33, "0 to 1.5 eV": 0.066}, "shares_at_the_fermi_level_percent": {"S 3p": 80, "Bi 6s": 13, "Bi 6p": 3, "Ca 3d": 2, "the rest": 3}, "states_at_the_fermi_level_per_eV_per_atom_of_its_element": {"Ca 3d": 0.054, "Bi 6s": 0.14, "Bi 6p": 0.036, "S 3p": 0.44}}, "structure": {"cell": {"a": 11.674, "b": 3.919, "c": 11.632, "beta": 109.45}, "sites": [["Ca", "2e", 0.2012, 0.25, 0.0441], ["Bi", "2e", 0.3343, 0.25, 0.4392], ["Bi", "2e", 0.5969, 0.25, 0.1562], ["Bi", "2e", 0.9756, 0.25, 0.7164], ["S", "2e", 0.1124, 0.25, 0.4616], ["S", "2e", 0.239, 0.25, 0.7932], ["S", "2e", 0.5713, 0.25, 0.3938], ["S", "2e", 0.6015, 0.25, 0.9281], ["S", "2e", 0.7639, 0.25, 0.7527], ["S", "2e", 0.9702, 0.25, 0.1011]], "relaxed_in": "r²SCAN+rVV10", "starting_structure": "a calculated one from the Alexandria database"}, "ground_state": {"method": "r²SCAN+rVV10", "program": "our DFT code", "energy_above_hull_meV_per_atom": 101, "magnetic_order": "none"}, "notes_on_the_results": {"notes": ["Part of Bi 6p lies far down, among the s bands, which pull its lower mark down to −12.4 eV, and can pull its centre too, which comes out at −4.50 eV, so neither is given as a value.", "Within 1.5 eV of the Fermi level the density of states, per eV and atom and averaged over about 0.1 eV, is highest (1.17) at −1.25 eV. Within 1.5 eV of the Fermi level it is lowest (0.000) at +1.20 eV."]}, "run_times": {"this_property": ["Our DFT code, r²SCAN+rVV10 single point with density of states, 2 runs (20 atoms, 144 k-points, 612-point k-mesh for the density of states): 83 to 89 s each on 16 vCPUs (AMD EPYC).", "Of these, the runs added for the analysis of the shells (methods run: r²SCAN+rVV10) used 22 vCPU-minutes.", "Of these, the runs added for the analysis of the Fermi level (methods run: r²SCAN+rVV10) used 24 vCPU-minutes.", "A calculation may also rest on runs that weren't added for it."]}}